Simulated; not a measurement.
{"step": "[CH3][N]1[Si]2[N]([CH3])[C]12[CH3]* → cyclo[C(CH3)(NCH3)N(CH3)Si]*", "face": "Ru(10-11)", "about": "Part of a network of reactions for the thermal atomic layer deposition of Ru on itself. The slab was cut from the crystal at rev-vdW-DF2's lattice (a = 2.711, c = 4.276 Å), and is 6.5 Å thick, with its lowest 50% of atoms held. In rev-vdW-DF2 its surface energy is 10% above that of the lowest face that was tried, (0001). In rev-vdW-DF2's tests of this slab with Cl, CO and an adatom, a finer k-mesh than the energies' moved an energy of adsorption by up to 0.02 eV (1.0%), a wider cell (where the site was the same) by 0.008 eV (0.4%), and more held layers by 0.09 eV (4.8%), where the percentages are of those energies' mean size.", "method": "Plane-wave PAW DFT in our DFT code. rev-vdW-DF2 made the structures and vibrations, from starts that learned potentials proposed, and r²SCAN+rVV10, optB88-vdW and RPBE are single points on those structures. optB88-vdW is close kin to rev-vdW-DF2, so their agreement shows little, and RPBE has no dispersion, so it binds large fragments too weakly. A star marks what is adsorbed. Each fragment is alone in its cell on a clean face, where a film that grows is crowded and rough. Energies are electronic, with no zero-point energy unless they say so. The slab is Ru56, with its lowest 28 atoms held, in a cell of 0.93 nm² by 25 Å, with a dipole correction. Its k-mesh is 2×2 shifted for structures and 3×3 for energies, which are extrapolated from a Gaussian smearing of 0.2 eV. Each energy had a search for lower electronic states. rev-vdW-DF2's also tested for a magnet, and the other methods have spin only where it found one. Wavenumbers are with the slab held still, so by the reduced mass the stretch of a bond to one of its atoms is too low, by up to about half where that atom is much the lighter. Reactants and products are each at their lowest found, and apart, from runs that aren't among those timed here. Atoms count as bonded within 1.22 times the sum of their covalent radii plus 0.1 Å, and hollows of different stacking aren't told apart.", "search": "The learned potential PET-MAD began 18 scans and 40 guesses with the bonds half made, and refined the lowest, which it also tried at 24 other places. Another learned potential climbed from 32 copies of the lowest tops. DFT tried 3 of the lowest paths, and a lower one may exist. Moves between sites and conformers are taken to be faster than the step. One calculator jumped between all these structures, which is the likely cause of any warning on its trajectory's energy.", "known_errors": ["Against 15 barriers of small molecules on Ru, Rh, Ir and NiAl, derived from measurements (three are those of functionals that match molecular beams, one of them RPBE), the mean absolute error was 0.41 eV (46% of the mean size) in rev-vdW-DF2, 0.50 (55%) in r²SCAN+rVV10, 0.35 (39%) in optB88-vdW and 0.16 (18%) in RPBE. On average rev-vdW-DF2 put the 7 from the gas 0.56 eV (77%) too low, the 5 splittings on the surface 0.29 eV (31%) too low and the 3 recombinations 0.28 eV (22%) too high. In rev-vdW-DF2, 29 differences between them of over 0.2 eV (0.87 on average) were 58% off, and 86% had the right sign. So rev-vdW-DF2 missed our pass mark (0.2 eV and 25%, with differences under 50% off and 85% right in sign). RPBE met it. Trends between faces are barely tested. No measured case had a halogen, a precursor or a large ligand, or was on Mo or a silicide.", "A random 162 steps were searched again on PET-MAD alone, about three times as hard and from another seed. In rev-vdW-DF2 its top was over 0.1 eV lower (about 14% of a typical barrier) in 24, and that much higher in 11. Only 10 of the lower ones were converged saddles that lead to the products, and those were at most 0.5 eV lower.", "As a test of the program alone, VASP made r²SCAN+rVV10 single points on the same structures for 1099 steps of smaller fragments without spin. Its barriers differed from our DFT code's by a mean 0.004 eV (0.6% of their mean size), and by at most 0.03."], "outcome": "The top is a saddle that was converged on DFT's forces, with a negative curvature along its mode. DFT relaxations from its two sides gave the structures before and after it. Those could stop at 0.05 eV/Å, so either may be a shelf and no true minimum.", "top_above_the_reactants_eV": {"rev-vdW-DF2": 0.29, "r²SCAN+rVV10": 0.3, "optB88-vdW": 0.18, "RPBE": -0.6, "range": "0.90 eV, 263% of their mean size (0.12 eV without RPBE)"}, "reaction_energy_eV": {"rev-vdW-DF2": -0.27, "r²SCAN+rVV10": -0.31, "optB88-vdW": -0.29, "RPBE": -0.47, "range": "0.20 eV, 60% of their mean size (0.04 eV without RPBE)", "signs": "agree"}, "rates": {"about": "By transition-state theory, at kT/h over the highest in free energy of the top and the two sides, with no tunnelling, diffusion or count of equivalent paths. Where two fragments meet, a constant is per site, and is to be multiplied by both coverages. The adsorbate's atoms vibrate harmonically on a rigid slab, with imaginary modes and those under 50 cm⁻¹ raised to that, which understates the entropy of what is loosely bound.", "°C": [200, 300, 400], "forward": {"rev-vdW-DF2_zero_point_change_to_the_top_eV": -0.01, "rev-vdW-DF2_prefactor_over_the_top_at_300_°C_per_s": "9.2e+14", "log10_rate_constant_per_s": {"rev-vdW-DF2": [11.9, 12.5, 12.9], "r²SCAN+rVV10": [11.8, 12.4, 12.9], "optB88-vdW": [13.0, 13.1, 13.1], "RPBE": [13.0, 13.1, 13.1], "range": [1.2, 0.7, 0.2], "range_without_RPBE": [1.2, 0.7, 0.2]}}, "backward": {"rev-vdW-DF2_zero_point_change_to_the_top_eV": 0.01, "rev-vdW-DF2_prefactor_over_the_top_at_300_°C_per_s": "2.2e+14", "log10_rate_constant_per_s": {"rev-vdW-DF2": [8.2, 9.3, 10.1], "r²SCAN+rVV10": [7.6, 8.9, 9.7], "optB88-vdW": [9.2, 9.8, 10.2], "RPBE": [7.2, 8.2, 8.8], "range": [2.0, 1.6, 1.4], "range_without_RPBE": [1.6, 0.9, 0.5]}}}, "in_rev-vdW-DF2": {"apart": {"[CH3][N]1[Si]2[N]([CH3])[C]12[CH3]*": "N to 1 Ru (×2); Si to 4 Ru; C to 1 Ru", "cyclo[C(CH3)(NCH3)N(CH3)Si]*": "N to 2 Ru; C to 1 Ru; Si to 4 Ru"}, "along_the_path": {"before": {"eV_against_the_top_on_the_structures_mesh": -0.1, "parting_N5–Si6_Å": 1.92, "bonded": "Si to 4 Ru"}, "top": {"eV_against_the_top_on_the_structures_mesh": 0.0, "parting_N5–Si6_Å": 2.21, "bonded": "Si to 4 Ru"}, "after": {"eV_against_the_top_on_the_structures_mesh": -0.84, "parting_N5–Si6_Å": 2.78, "bonded": "N to 1 Ru; Si to 4 Ru"}}, "at_the_top": {"bonds_to_the_slab_Å": {"Si6–Ru(s)": [2.43, 2.44, 2.45, 2.46]}, "own_bonds_Å": {"C1–N5": 1.44, "N5–Si6": 2.21, "Si6–N7": 1.8, "N7–C8": 1.45, "N5–C12": 1.31, "N7–C12": 1.36, "C12–C13": 1.49}, "bader_charge_e": 0.5, "bader_charges_e": {"C1": 0.36, "N5": -1.24, "Si6": 1.23, "N7": -1.44, "C8": 0.36, "C12": 1.03, "C13": 0.02}, "work_function_eV": {"clean": 5.2, "with_it": 3.48}, "d_band_centre_of_the_bonded_atoms_when_clean_eV": -1.38, "largest_move_of_a_slab_atom_Å": 0.08, "wavenumbers_cm-1": "72i 32 38 88 95 113 119 143 145 165 194 205 267 282 317 475 543 558 634 798 924 1009 1047 1085 1103 1108 1140 1228 1347 1368 1391 1415 1419 1424 1430 1437 1442 1462 1579 2840 2904 2927 2951 2960 2968 2991 3003 3057", "structure_Å": "C1 0.00 0.00 3.22; H2 0.42 -0.69 2.46; H3 0.37 -0.33 4.20; H4 -1.10 -0.11 3.19; N5 0.41 1.34 2.89; Si6 1.13 2.76 1.36; N7 1.31 3.32 3.07; C8 1.68 4.60 3.63; H9 2.06 5.23 2.81; H10 0.83 5.12 4.09; H11 2.49 4.50 4.37; C12 0.79 2.26 3.74; C13 0.70 2.24 5.23; H14 1.70 2.41 5.68; H15 0.04 3.05 5.58; H16 0.31 1.29 5.60; Ru(s) 2.35 4.14 -0.26; Ru(s) 2.36 1.42 -0.24; Ru(s) -0.37 4.18 0.04; Ru(s) -0.38 1.37 0.04"}}, "notes": ["Past the top further bonds part, to give SiN(C(CH3)(NCH3))(CH3)*, so the path doesn't end at the equation's products, and any backward rate follows only from detailed balance.", "In RPBE the top lies below the reactants or the products, so the barrier is only the rise to the higher of those."], "doubts": ["Some of these results are doubtful; see the notes after them."], "notes_on_the_results": {"doubts": ["cyclo[C(CH3)(NCH3)N(CH3)Si]* has a pose 0.10 eV lower in rev-vdW-DF2 that counts as broken, though its C–Si distance is only 2.58 Å, so its energy depends on where a bond is taken to end."]}, "run_times": ["a search for a fragment's poses with the learned potential PET-MAD (72 atoms): 1,927 s on 16 vCPUs (Intel Xeon).", "a search for a step's saddles with the learned potential PET-MAD (72 atoms): 2,071 s on 16 vCPUs (Intel Xeon).", "rev-vdW-DF2 search for a saddle and its ends in our DFT code, with the learned potential PET-MAD choosing the steps (72 atoms): 1,273 s on 16 vCPUs (Intel Xeon).", "rev-vdW-DF2 relaxation of a slab in our DFT code (56 atoms): 27 s on 16 vCPUs (AMD EPYC).", "rev-vdW-DF2 single point on a slab in our DFT code, with a search for lower electronic states, 3 runs (56 to 72 atoms): 19 to 386 s each on 16 vCPUs (AMD EPYC).", "r²SCAN+rVV10 single point on a slab in our DFT code, with a search for lower electronic states, 2 runs (56 to 72 atoms): 107 to 154 s each on 16 vCPUs (AMD EPYC).", "optB88-vdW single point on a slab in our DFT code, with a search for lower electronic states, 2 runs (56 to 72 atoms): 68 to 85 s each on 16 vCPUs (AMD EPYC, Intel Xeon).", "RPBE single point on a slab in our DFT code, with a search for lower electronic states, 2 runs (56 to 72 atoms): 29 to 64 s each on 16 vCPUs (AMD EPYC, Intel Xeon).", "searches for saddles and their ends with a learned potential, and not DFT (72 atoms): 35 s on one shared H100.", "rev-vdW-DF2 force constants of an adsorbate by finite differences in our DFT code, 3 runs (72 atoms): 382 to 1,326 s each on 16 vCPUs (AMD EPYC, Intel Xeon)."]}